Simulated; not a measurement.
{"formula": "Na(C2H5O2N)(NO3)", "space_group": "Cc", "property": "electric field gradients and quadrupole couplings", "method": {"name": "r²SCAN", "program": "dft", "known_error": "In our tests on 74 crystals, 83 quadrupole couplings of various elements lay typically 10% from the measured ones, and within 25% four times in five, though small ones can be far off."}, "notes": ["The gradients are for atoms at rest. Vzz is the tensor's principal value of largest size. A coupling is the size of eQVzz/h, for the isotope's tabulated quadrupole moment Q (Stone, IAEA, INDC(NDS)-0833, 2021). A site's number counts its element's sites in the structure's order.", "Our tests had no ²H, and no ¹⁴N in a molecule. Where water or a CH₃, NH₃ or NH₄ group turns, a measured coupling is an average, and can be far smaller.", "The remaining notes are on the crystal's structure and ground state.", "The gap in r²SCAN is typically 20 to 30% too narrow, by our tests."], "caution": "Some of these results are doubtful; see the notes after them.", "values": {"sites": {"Na": {"Vzz_1e21_V_per_m2": -0.72, "asymmetry": 0.98, "isotope": "23Na", "quadrupole_coupling_size_MHz": 1.8, "highest_NQR_line_MHz": 1.03}, "C1": {"Vzz_1e21_V_per_m2": 3.66, "asymmetry": 0.2}, "C2": {"Vzz_1e21_V_per_m2": 4.06, "asymmetry": 0.22}, "O1": {"Vzz_1e21_V_per_m2": 21.5, "asymmetry": 0.84, "isotope": "17O", "quadrupole_coupling_size_MHz": 13.3, "highest_NQR_line_MHz": 3.62}, "O2": {"Vzz_1e21_V_per_m2": -13.5, "asymmetry": 0.51, "isotope": "17O", "quadrupole_coupling_size_MHz": 8.35, "highest_NQR_line_MHz": 2.39}, "O3": {"Vzz_1e21_V_per_m2": -12.9, "asymmetry": 0.47, "isotope": "17O", "quadrupole_coupling_size_MHz": 7.99, "highest_NQR_line_MHz": 2.3}, "O4": {"Vzz_1e21_V_per_m2": 21.6, "asymmetry": 0.8, "isotope": "17O", "quadrupole_coupling_size_MHz": 13.4, "highest_NQR_line_MHz": 3.66}, "O5": {"Vzz_1e21_V_per_m2": 21.4, "asymmetry": 0.85, "isotope": "17O", "quadrupole_coupling_size_MHz": 13.3, "highest_NQR_line_MHz": 3.59}, "N1": {"Vzz_1e21_V_per_m2": 2.62, "asymmetry": 0.48, "isotope": "14N", "quadrupole_coupling_size_MHz": 1.3, "highest_NQR_line_MHz": 1.13}, "N2": {"Vzz_1e21_V_per_m2": 0.093, "asymmetry": 0.53, "isotope": "14N", "quadrupole_coupling_size_MHz": 0.046, "highest_NQR_line_MHz": 0.041}, "H1": {"Vzz_1e21_V_per_m2": 2.68, "asymmetry": 0.08, "isotope": "2H", "quadrupole_coupling_size_MHz": 0.185, "highest_NQR_line_MHz": 0.143}, "H2": {"Vzz_1e21_V_per_m2": 2.74, "asymmetry": 0.09, "isotope": "2H", "quadrupole_coupling_size_MHz": 0.189, "highest_NQR_line_MHz": 0.146}, "H3": {"Vzz_1e21_V_per_m2": 2.47, "asymmetry": 0.04, "isotope": "2H", "quadrupole_coupling_size_MHz": 0.17, "highest_NQR_line_MHz": 0.13}, "H4": {"Vzz_1e21_V_per_m2": 2.25, "asymmetry": 0.03, "isotope": "2H", "quadrupole_coupling_size_MHz": 0.155, "highest_NQR_line_MHz": 0.118}, "H5": {"Vzz_1e21_V_per_m2": 3.15, "asymmetry": 0.05, "isotope": "2H", "quadrupole_coupling_size_MHz": 0.218, "highest_NQR_line_MHz": 0.166}}}, "structure": {"cell": {"a": 14.257, "b": 5.23, "c": 9.041, "beta": 119.05}, "sites": [["Na", "4a", 0, 0.2454, 0], ["C", "4a", 0.2216, 0.3073, 0.7894], ["C", "4a", 0.2416, 0.4084, 0.2853], ["O", "4a", 0.0083, 0.0333, 0.277], ["O", "4a", 0.1835, 0.2959, 0.1479], ["O", "4a", 0.3158, 0.3088, 0.4169], ["O", "4a", 0.4831, 0.2378, 0.9551], ["O", "4a", 0.4901, 0.0542, 0.7456], ["N", "4a", 0.2855, 0.1978, 0.9607], ["N", "4a", 0.4938, 0.2529, 0.8253], ["H", "4a", 0.1369, 0.271, 0.7438], ["H", "4a", 0.2436, 0.2099, 0.7039], ["H", "4a", 0.2473, 0.2233, 0.0324], ["H", "4a", 0.2989, 0.0034, 0.9513], ["H", "4a", 0.3584, 0.2875, 1.0208]], "relaxed_in": "r²SCAN", "starting_structure": "a measured one from the Crystallography Open Database"}, "ground_state": {"method": "r²SCAN", "program": "dft", "energy_above_hull_meV_per_atom": 343, "magnetic_order": "none"}, "notes_on_the_results": {"notes": ["Where the asymmetry is near 1, Vzz's sign and axis say little."]}, "run_times": {"this_property": ["r²SCAN single point with electric field gradients (30 atoms, 144 k-points): 9 s on 16 vCPUs (AMD EPYC)."]}}